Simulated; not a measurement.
{"formula": "HfZr5Zn4", "space_group": "P4/mmm", "property": "orbital make-up of the electronic states", "method": {"name": "r²SCAN, with Löwdin's projections of the states", "program": "our DFT code", "known_error": "In our tests on 61 crystals, our DFT code and VASP agreed within 0.05 eV on a centre and 1 point on a share nine times in ten, but another choice of orbitals often changes a share by 10 to 60% of itself, and typically moves a centre by 0.1 eV, or by 0.3 for an early metal's d and 0.7 for a metal's p."}, "notes": ["Our DFT code projects the states on free atoms' orbitals, made orthogonal by Löwdin's method, and our own script averages over energy, so counts and shares are approximate.", "A shell's centre is the mean energy of the middle 80% of its filled states, over all its element's atoms, and its marks are the means around their 10% and 90% points. Its count includes its share of the bonds, so a formally empty shell has one too.", "In our tests against measurement (in arXiv:1505.05245 and arXiv:2007.11150), r²SCAN put the d states of Zn and Cd 1.6 to 3.2 eV too high.", "Energies are from the Fermi level, and states are counted down to −17 eV. A shell may have gaps between its marks, so its centre is a mean and needn't be a level. Weight in a distant band can pull a mark far out, and the centre too.", "Densities of states are of both spins, and are converged to about 5%, except beside narrow peaks and in dips. Those at the Fermi level are averaged over about 0.1 eV, so beside a steep edge they take in its tail.", "The rest of the states lies in shells that aren't named, such as most elements' outer s, or in no orbital, as between the atoms. Most metals' empty p shells aren't projected on, so their neighbours' counts and shares take in part of that weight.", "These states are calculated without spin–orbit coupling, which would split Hf 5d."], "structure": {"cell": {"a": 3.293, "c": 17.824}, "sites": [["Hf", "1a", 0, 0, 0], ["Zr", "1d", 0.5, 0.5, 0.5], ["Zr", "2h", 0.5, 0.5, 0.118], ["Zr", "2h", 0.5, 0.5, 0.3103], ["Zn", "2g", 0, 0, 0.2155], ["Zn", "2g", 0, 0, 0.4055]], "relaxed_in": "r²SCAN", "starting_structure": "a calculated one from the Alexandria database"}, "values": {"filled_shells": {"Hf 5d": {"electrons_per_atom": 3.0, "centre_eV": -1.37, "lower_mark_eV": -2.9, "upper_mark_eV": -0.3}, "Zr 4d": {"electrons_per_atom": 3.4, "centre_eV": -1.67, "lower_mark_eV": -4.6, "upper_mark_eV": -0.4}, "Zn 3d": {"electrons_per_atom": 9.9, "centre_eV": -7.33, "lower_mark_eV": -7.5, "upper_mark_eV": -7.1}}, "states_at_the_fermi_level_per_eV_per_atom": 0.56, "mean_states_per_eV_per_atom_in_ranges_from_the_fermi_level": {"−1.5 to 0 eV": 0.87, "−0.3 to 0 eV": 0.58, "0 to 0.3 eV": 0.64, "0 to 1.5 eV": 0.81}, "shares_at_the_fermi_level_percent": {"Zr 4d": 64, "Hf 5d": 14, "Zn 3d": 1, "the rest": 21}, "states_at_the_fermi_level_per_eV_per_atom_of_its_element": {"Hf 5d": 0.8, "Zr 4d": 0.72, "Zn 3d": 0.008}}, "ground_state": {"method": "r²SCAN", "program": "our DFT code", "energy_above_hull_meV_per_atom": 19, "magnetic_order": "none"}, "notes_on_the_results": {"notes": ["Within 1.5 eV of the Fermi level the density of states, per eV and atom and averaged over about 0.1 eV, is highest (1.32) at +1.35 eV. Within 1.5 eV of the Fermi level it is lowest (0.50) at −0.10 eV."]}, "run_times": {"this_property": ["Our DFT code, r²SCAN single point with density of states (10 atoms, 363 k-points, 1,600-point k-mesh for the density of states): 23 s on 16 vCPUs (AMD EPYC)."]}}